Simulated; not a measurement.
{"what": "Modifying a surface, as before an etch: added I, on bare Pd(111)", "coverage": "3 I atoms in the cell, which is 3.8 per nm², or 1/4 for each (1×1) cell of the unreconstructed face", "series": "The coverage changes, through 1, 3, 4, 6 and 9 in the cell.", "method": "Plane-wave PAW DFT in our DFT code, with a smooth cutoff centred on 570 eV, a shifted 4×4 mesh, a dipole correction, and Gaussian smearing of 0.2 eV, extrapolated to zero. Slabs and gases were relaxed in r²SCAN+rVV10. RPBE and rev-vdW-DF2 are single points on the r²SCAN+rVV10 structures and lattice, and of those only rev-vdW-DF2 has dispersion. The cell keeps the untreated lattice, so a modified layer can be strained. Energies have no zero-point, thermal or spin–orbit terms, and none is a barrier. Each slab's energy had a search for lower electronic states, spin-polarised ones included. Each gas is the lowest of a few shapes, in each functional's own lowest spin, which needn't be the measured ground state.", "starting_surface": "Pd₆₀, over 78.6 Å². The slab was cut from the bulk crystal, with 5 atomic layers. The lowest 2 are held at the bulk's places.", "search": "Basin hopping with short anneals, on the learned potentials PET-MAD-XS and PET-MAD-S (1.6), which have no spin, tried 10,170 structures, with the added atoms on the surface, in its bonds and beneath it. The lowest structures with other added elements were also tried here, first on a learned potential. The surface's own atoms could move, but none was added or lost. A structure didn't count if a molecule had come off, if two like added atoms had bonded, if one lay among the held atoms, or if it stood over 6 Å above the starting top. DFT calculated 11 of them and relaxed 6, with PET-MAD-S choosing the optimiser's steps. The lowest in this cell needn't be the real surface's form, nor one that it can reach.", "known_errors": "This kind's check against measurements passed for structures, and missed for energies and levels. In r²SCAN+rVV10, 25 bond lengths of adatoms on metals, Si and Ge were off by a mean 1.3% (0.03 Å), and the commonest site was right in all 30 layers, though for I on Ni(100) the lowest structure was a rebuilt one, and not the measured overlayer. It overbound H, O, Cl and I on metals by a mean 12% of the bond to the free atom (0.41 eV in 14 cases, against a mark of 8%), and by 28% in the four with a halogen. On those 14, rev-vdW-DF2 erred by 12% and RPBE by 5%. They take the lowest calculated coverage, which can be below the measured one. In r²SCAN+rVV10, eight changes of a work function, ionisation energy or electron affinity were off by a mean 38% (0.51 eV, against a mark of 25%), and 11 of 12 measured signs were right. The largest error was 87% (2.6 eV), for O on diamond, where the search found a rebuilt layer that the real surface needn't have. Against nine measured enthalpies of reactions among main-group gases, the bare electronic energies were off by a mean 2% (0.16 eV) in r²SCAN+rVV10, 8% in RPBE, 5% in rev-vdW-DF2 and 2% in HSE06. Against four of tungsten's fluorides, which also lack spin–orbit coupling, r²SCAN+rVV10 overbound by a mean 7% (0.9 eV). Removal energies haven't been checked against measurements, and aren't etch rates. They can jump by several eV between coverages, with how well the hole heals. Of about 1,600 whose remaining atoms another calculation also reached, a fifth were over 10% lower with the rest in its lowest known form. RPBE's removal energies can be far below the others'. In one test each on Si, TiN and HfO₂, relaxing the slabs in RPBE at its own volume raised them by 1, 5 and 19% (up to 0.65 eV), which closed under a fifth of that difference. A second search, twice as hard and from another seed, ended over 0.05 eV a cell above or below the first in 3 of 78 plain overlayers, and in 33 of 76 rebuilt layers. Those 33 differed by a median 3% of the mean reaction energy (0.04 eV), and four by over 10%. On the same structures and one k-point, VASP differed from our DFT code by a mean 0.7% in both 173 reaction energies (0.01 eV) and 100 removal energies (0.03 eV).", "doubts": ["Some of these results are doubtful; see the notes after them."], "lowest_structure_in_r²SCAN+rVV10": "The added atoms lie on the surface, and break none of its back bonds.", "reaction_energies_eV (negative is downhill)": [{"reaction": "1/2 I₂(g) → I(surface)", "mean_from_the_starting_surface": {"r²SCAN+rVV10": -2.26, "RPBE": -1.34, "rev-vdW-DF2": -2.0}, "methods_on_its_sign": "they agree", "mean_from_1_to_3_in_the_cell": {"r²SCAN+rVV10": -2.24, "RPBE": -1.33, "rev-vdW-DF2": -1.98}}, {"reaction": "I(g) → I(surface)", "mean_from_the_starting_surface": {"r²SCAN+rVV10": -3.31, "RPBE": -2.33, "rev-vdW-DF2": -3.12}, "methods_on_its_sign": "they agree"}, {"reaction": "HI(g) → I(surface) + 1/2 H₂(g)", "mean_from_the_starting_surface": {"r²SCAN+rVV10": -2.21, "RPBE": -1.3, "rev-vdW-DF2": -1.99}, "methods_on_its_sign": "they agree"}], "taking_off_an_atom": {"about": "The energy to take one atom of the surface into the gas, alone or with ligands from within 5 Å. PET-MAD-S ranked up to 12 unlike atoms that have enough within that reach, mostly with only their own and the nearest others, and DFT relaxed what the easiest of those left behind. That had no further search, so each value is an upper bound on its reaction's energy in this cell. A lone atom was taken from a modified site. Bonds and moves are net changes, since a like atom can drop into the hole. Only these products were tried.", "from_this_surface": [{"leaves_as": "Pd(g)", "its_unpaired_electrons_in_r²SCAN+rVV10": 0, "energy_eV": {"r²SCAN+rVV10": 5.15, "RPBE": 3.63, "rev-vdW-DF2": 4.64}, "methods_on_the_sign": "they agree", "bonds_cut": {"Pd–Pd": 9, "Pd–I": 1}, "net_bonds_gained_by_the_rest": {"Pd–I": 2}, "atoms_tried": 1, "largest_move_of_the_rest_Å": 1.6, "doubts": ["Some of these results are doubtful; see the notes after them."], "notes_on_the_results": {"doubts": ["It's magnetic in r²SCAN+rVV10 (22.4 μB over all atoms) but hardly or not at all in RPBE, so that may be r²SCAN's known excess of magnetism.", "In r²SCAN+rVV10 the program warned of: unconfirmed state.", "In RPBE the program warned of: unconfirmed state.", "In rev-vdW-DF2 the program warned of: unconfirmed state."]}}, {"leaves_as": "PdI₂(g)", "its_unpaired_electrons_in_r²SCAN+rVV10": 0, "energy_eV": {"r²SCAN+rVV10": 6.91, "RPBE": 4.09, "rev-vdW-DF2": 6.17}, "methods_on_the_sign": "they agree", "bonds_cut": {"Pd–Pd": 9, "Pd–I": 6}, "its_ligands": "It had none of its 2 ligands, and took 2 from other atoms.", "atoms_tried": 2, "largest_move_of_the_rest_Å": 0.12, "doubts": ["Some of these results are doubtful; see the notes after them."], "with_the_rest_in_its_lowest_known_form": {"about": "Another calculation reached a lower structure of the remaining atoms, by taking Pd off the surface with added I (1 in the cell). Getting there from this one may take several hops, which weren't calculated.", "energy_eV": {"r²SCAN+rVV10": 6.67, "RPBE": 3.97, "rev-vdW-DF2": 5.95}, "doubts": ["Some of these results are doubtful; see the notes after them."], "notes_on_the_results": {"doubts": ["It's magnetic in r²SCAN+rVV10 (23.0 μB over all atoms) but hardly or not at all in RPBE, so that may be r²SCAN's known excess of magnetism.", "In r²SCAN+rVV10 the program warned of: unconfirmed state.", "In RPBE the program warned of: unconfirmed state.", "In rev-vdW-DF2 the program warned of: unconfirmed state."]}}, "notes_on_the_results": {"doubts": ["It's magnetic in r²SCAN+rVV10 (23.1 μB over all atoms) but hardly or not at all in RPBE, so that may be r²SCAN's known excess of magnetism.", "In r²SCAN+rVV10 the program warned of: unconfirmed state.", "In RPBE the program warned of: unconfirmed state.", "In rev-vdW-DF2 the program warned of: unconfirmed state."]}}], "from_the_starting_surface": [{"leaves_as": "Pd(g)", "its_unpaired_electrons_in_r²SCAN+rVV10": 0, "energy_eV": {"r²SCAN+rVV10": 5.48, "RPBE": 3.9, "rev-vdW-DF2": 4.99}, "methods_on_the_sign": "they agree", "bonds_cut": {"Pd–Pd": 9}, "atoms_tried": 1, "largest_move_of_the_rest_Å": 0.06, "doubts": ["Some of these results are doubtful; see the notes after them."], "notes_on_the_results": {"doubts": ["It's magnetic in r²SCAN+rVV10 (23.8 μB over all atoms) but hardly or not at all in RPBE, so that may be r²SCAN's known excess of magnetism.", "In r²SCAN+rVV10 the program warned of: unconfirmed state.", "In RPBE the program warned of: unconfirmed state.", "In rev-vdW-DF2 the program warned of: unconfirmed state."]}}]}, "the_modified_layer": {"about": "All in r²SCAN+rVV10, as means over each group. For the surface's own atoms, two numbers are the values before and after the modification. Bonds are judged by distance. A back bond joins two of the starting surface's atoms, other than H and terminal groups, and counts as broken once it's 25% longer or another atom has gone into it. ICOHP (more negative for a stronger covalent bond, and not a bond energy) and the bond order ICOBI come from our DFT code's own, still provisional projection, and compare only between bonds of the same elements. Bader's charges are left out where their basins are in doubt. Löwdin's depend on the projection, and show only trends.", "added_atoms": [{"atoms": "3 I, bonded to 3 Pd, in an fcc hollow", "height_over_those_Å": 2.13, "Bader_charge_e": -0.08, "Löwdin_charge_e": -0.04, "I–Pd": {"length_Å": 2.672, "ICOHP_eV": -1.65, "ICOBI": 0.29}}], "lowest_and_highest_added_atom_over_the_starting_top_Å": [2.14, 2.14], "mean_distance_to_the_nearest_like_added_atom_Å": {"I": 5.5}, "the_surface's_atoms": [{"atoms": "9 Pd, bonded to 1 I of the added atoms", "rise_Å": 0.02, "Bader_charge_e": [-0.04, 0.01], "change_of_Löwdin_charge_e": 0.07, "size_of_the_Hirshfeld_moment_μB": [0.35, 0.33], "back_bonds_an_atom": {"before": 9.0, "kept": 9.0}, "kept_back_bonds": {"to": "Pd", "length_Å": [2.754, 2.754], "ICOHP_eV": [-0.91, -0.86], "ICOBI": [0.171, 0.15]}}], "broken_back_bonds_in_the_cell": 0, "the_cell's_net_and_summed_absolute_moments_μB": {"before": [24.22, 24.2], "after": [23.41, 23.4]}}, "levels_eV": {"work_function_before_and_after": {"r²SCAN+rVV10": [5.26, 4.85], "RPBE": [5.03, 4.59], "rev-vdW-DF2": [5.5, 4.87]}, "its_change": {"r²SCAN+rVV10": -0.41, "RPBE": -0.44, "rev-vdW-DF2": -0.63}}, "other_structures": {"others_that_r²SCAN+rVV10_relaxed_to_within_0.01_to_0.2_eV_a_cell": 2, "some_with_other_sites_or_bonds (which needn't be the next lowest)": [{"r²SCAN+rVV10_energy_above_this_one_eV_a_cell": 0.16, "added_atoms": "3 I bonded to 3 Pd, in an hcp hollow. Broken bonds of the surface's own: 0."}, {"r²SCAN+rVV10_energy_above_this_one_eV_a_cell": 0.47, "added_atoms": "3 I bonded to 3 Pd. Broken bonds of the surface's own: 20. New ones: 20."}]}, "structure": {"about": "Relaxed in r²SCAN+rVV10, in Cartesian Å, and without its 36 deepest atoms.", "cell": [[9.529, 0.0, 0.0], [-4.765, 8.253, 0.0], [0.0, 0.0, 28.0]], "added": ["I 2.38 1.37 13.12", "I -2.38 4.13 13.12", "I 2.38 6.88 13.12"], "others": ["Pd 4.00 1.38 11.00", "Pd -3.19 8.23 11.00", "Pd -0.76 4.13 11.00", "Pd 1.57 2.78 11.00", "Pd 1.57 5.48 11.00", "Pd 6.34 0.03 10.99", "Pd 6.34 2.72 10.99", "Pd 6.34 5.53 10.99", "Pd 4.00 6.88 10.99", "Pd -0.79 1.38 10.98", "Pd 3.97 4.13 10.98", "Pd -0.79 6.88 10.98", "Pd 0.79 4.13 8.77", "Pd 5.56 6.88 8.77", "Pd 5.56 1.37 8.77", "Pd 3.18 0.00 8.72", "Pd -1.59 5.50 8.72", "Pd 3.18 8.25 8.72", "Pd 3.18 2.75 8.72", "Pd 0.79 1.37 8.72", "Pd 0.79 6.88 8.72", "Pd 5.56 4.13 8.72", "Pd 7.94 2.75 8.72", "Pd 3.18 5.50 8.72"]}, "notes_on_the_results": {"doubts": ["It's magnetic in r²SCAN+rVV10 (23.4 μB over all atoms) but hardly or not at all in RPBE, so that may be r²SCAN's known excess of magnetism.", "In r²SCAN+rVV10 the program warned of: unconfirmed state.", "In RPBE the program warned of: unconfirmed state.", "In rev-vdW-DF2 the program warned of: unconfirmed state.", "Of the starting surface: It's magnetic in r²SCAN+rVV10 (24.2 μB over all atoms) but hardly or not at all in RPBE, so that may be r²SCAN's known excess of magnetism."]}, "run_times": ["r²SCAN+rVV10 relaxation of the starting surface in our DFT code, with other functionals' single points (60 atoms): 1,795 s on 16 vCPUs (AMD EPYC).", "r²SCAN+rVV10 relaxations of a gas in our DFT code, with other functionals' single points, 6 runs (1 to 3 atoms): 29 to 1,862 s each on 8 vCPUs (AMD EPYC, Intel Xeon).", "relaxations with the treatment undone, on the learned potential PET-MAD-S (1.6): 25 s on 32 vCPUs (AMD EPYC 9755).", "r²SCAN+rVV10 relaxations of the surfaces that products leave behind, in our DFT code, with other functionals' single points, 2 runs (59 to 62 atoms): 1,076 to 3,223 s each on 32 vCPUs (AMD EPYC, Intel Xeon 6975P-C).", "basin hopping on the learned potentials PET-MAD-XS and PET-MAD-S (1.6), 2 runs (63 atoms): 452 to 577 s each on 16 vCPUs (Intel Xeon).", "r²SCAN+rVV10 relaxations of a coverage's candidates in our DFT code, with other functionals' single points (63 atoms): 10,370 s on 32 vCPUs (Intel Xeon Platinum 8488C).", "relaxations with a learned potential, and not DFT (63 atoms): 1 s on one shared H100."]}